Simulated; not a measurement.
{"formula": "BaY2ZnO5", "space_group": "Pnma", "property": "the electronic and static permittivities, Born charges and optical vibrations at Γ", "method": {"name": "the dielectric response, starting from the crystal as relaxed in B3LYP", "program": "our DFT code", "run_in": "B3LYP", "by_quantity": ["birefringence: B3LYP, of the electrons alone, at long wavelengths; in size", "refractive index: B3LYP, of the electrons alone, at long wavelengths"], "in_general": "Perturbation theory gives the electronic permittivity and, except in most magnets, the Born charges. Where it can't take the ground state's functional, another stands in. Harmonic vibrations give the ions' part. Against measurements, r²SCAN's electronic permittivity was typically 5% off (HSE06's 2%), at worst 31% high or 66% low, and the top frequency 3%. Across 120 crystals, r²SCAN's static permittivity was typically 4% off below 20, and 21% above. Our DFT code gives the electrons' response and force constants. A repeat uses VASP. Our own scripts take slopes where runs give only forces or Berry phases, impose symmetry and sum rules, find the modes, and apply Gonze and Lee's formulas.", "caveats": ["Our DFT code calculated the response to a field and the vibrations at Γ by perturbation theory in B3LYP, for the relaxed crystal. The force constants come from a coarser k-mesh than usual, and are corrected by the change that r²SCAN shows between the two. The field's k-mesh was a little too coarse. So the response is corrected by two thirds of the change that r²SCAN shows from that mesh to a converged one, since HSE06's electronic permittivity changed by about that share in our tests.", "Those differ slightly, which adds to the error of any difference between the runs, and can by itself fail a check."]}, "values": {"electronic_permittivity": 3.93, "static_permittivity": 21.8, "refractive_index": 1.983, "birefringence": 0.017, "lowest_optical_vibration_at_Γ_in_cm⁻¹": 50, "highest_vibration_at_Γ_without_the_longitudinal_shift_in_cm⁻¹": 593, "highest_vibration_at_Γ_with_the_longitudinal_shift_in_cm⁻¹": 593}, "structure": {"cell": {"a": 12.436, "b": 5.755, "c": 7.164}, "sites": [["Ba", "4c", 0.102, 0.25, 0.0775], ["Y", "4c", 0.2083, 0.25, 0.6176], ["Y", "4c", 0.426, 0.25, 0.8976], ["Zn", "4c", 0.3513, 0.25, 0.3082], ["O", "4c", 0.4001, 0.25, 0.5727], ["O", "8d", 0.0669, 0.5023, 0.6617], ["O", "8d", 0.2249, 0.4987, 0.356]], "relaxed_in": "B3LYP", "starting_structure": "a measured one from the Crystallography Open Database"}, "notes_on_the_results": {"notes": ["Our DFT code calculated the response to a field and the vibrations at Γ by perturbation theory in B3LYP, for the relaxed crystal. The force constants come from a coarser k-mesh than usual, and are corrected by the change that r²SCAN shows between the two. The field's k-mesh was a little too coarse. So the response is corrected by two thirds of the change that r²SCAN shows from that mesh to a converged one, since HSE06's electronic permittivity changed by about that share in our tests. Uncorrected, its mean is 3.90.", "Electronic permittivity ε∞, with the ions held: 3.96 along a, 3.94 along b and 3.89 along c, with a mean of 3.93. Well below the gap and above the vibrations, the mean gives a refractive index of 1.983, and the birefringence is 0.017.", "Born charges in e, as means over directions, with their range over an element's sites: Ba +2.74, Y +3.64 to +3.77, Zn +2.12, O −2.48 to −2.42.", "Static permittivity, with the ions free and the cell held: 20.6 along a, 24.2 along b and 20.7 along c, with a mean of 21.8. Of the 17.9 that the ions add to the mean, 2.06 comes from the vibration at 199 cm⁻¹ (kinetic energy 91% O), 1.89 from that at 90 cm⁻¹ (54% O and 35% Ba) and 1.53 from that at 292 cm⁻¹ (58% Y and 34% O). The lowest vibration that adds 0.1 or more is at 67 cm⁻¹ (81% Ba and 15% Y), and adds 0.33. The polar vibrations' mean frequency, weighted by what each adds and taken over inverse squares, is 140 cm⁻¹.", "Optical vibrations at Γ, without the longitudinal shift, run from 50 to 593 cm⁻¹, and number 105. The lowest one's kinetic energy is 34% Y, 33% O and 24% Ba, and the highest one's 99% O. With the field that a long polar wave brings, the highest frequency in any direction is 593 cm⁻¹."]}, "run_times": {"this_calculation": ["Our DFT code, B3LYP DFPT Γ-point phonons with their ground state (36 atoms, 8 k-points): 34 min on 32 vCPUs (Intel Xeon).", "Our DFT code, r²SCAN DFPT Γ-point phonons with their ground state, 2 runs (36 atoms): 63 s (16 k-points) and 3.1 min (8 k-points) on 16 vCPUs.", "Our DFT code, B3LYP single point (36 atoms, 6 k-points): 33 s on 16 vCPUs (Intel Xeon).", "Our DFT code, B3LYP DFPT permittivity and Born charges with their ground state (36 atoms, 6 k-points): 7.3 min on 16 vCPUs (AMD EPYC).", "Our DFT code, r²SCAN DFPT permittivity and Born charges with their ground state (36 atoms, 6 k-points): 2.1 min on 16 vCPUs (Intel Xeon).", "Our DFT code, r²SCAN DFPT permittivity and Born charges with their ground state (36 atoms, 16 k-points, 16-point k-mesh for the density and further k-points of its own for the field's response): 30 s on 16 vCPUs (AMD EPYC).", "Together these used 22 vCPU-hours."]}}